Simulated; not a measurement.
{"formula": "Ba2Zn2Sn3", "space_group": "Cmcm", "property": "Mössbauer parameters", "of": {"nucleus": "119Sn"}, "method": {"name": "r²SCAN", "program": "dft", "known_error": "In our tests its isomer shifts missed 27 measured ones by 0.12 mm/s on average, and its splittings were typically a quarter off, and too large for tin(II)."}, "notes": ["The parameters are for atoms at rest. Velocities are for the γ ray of 23.87 keV. The splitting has the sign of eQVzz, for the excited level's tabulated quadrupole moment Q of −132 mb (Stone, IAEA, INDC(NDS)-0833, 2021). A site's number counts its element's sites in the structure's order.", "The isomer shift is against CaSnO₃ or SnO₂, from the density at the nucleus by a straight line that is fitted to the measured shifts of 27 sites. How well it ranks similar crystals hasn't been tested.", "Spin–orbit coupling is left out, which can move the gradients at and beside Sn. In our tests it moved some heavy elements' by next to nothing, and Bi's in Bi₂Se₃ by over half.", "Where the asymmetry is near 1, the signs and Vzz's axis say little."], "structure": {"cell": {"a": 5.286, "b": 20.846, "c": 7.468}, "sites": [["Ba", "4c", 0, 0.0472, 0.25], ["Ba", "4c", 0, 0.8376, 0.25], ["Zn", "8f", 0, 0.3122, 0.5724], ["Sn", "4c", 0, 0.223, 0.25], ["Sn", "8f", 0, 0.4343, 0.0612]], "relaxed_in": "r²SCAN", "starting_structure": "a guess, made by putting other elements into a known structure and scaling its cell"}, "values": {"sites": {"Sn1": {"isomer_shift_mm_per_s": 2.16, "quadrupole_splitting_mm_per_s": -1.03, "Vzz_1e21_V_per_m2": 11.0, "asymmetry": 0.91, "Vzz_axis": "along a"}, "Sn2": {"isomer_shift_mm_per_s": 1.98, "quadrupole_splitting_mm_per_s": 1.55, "Vzz_1e21_V_per_m2": -18.0, "asymmetry": 0.48, "Vzz_axis": "along a"}}, "mean_isomer_shift_mm_per_s": 2.04}, "ground_state": {"method": "r²SCAN", "program": "dft", "energy_above_hull_meV_per_atom": 94, "magnetic_order": "none"}, "notes_on_the_results": {"notes": ["By Löwdin's projections, Sn1's valence shell holds 1.59 s and 3.36 p electrons, of which the p orbital along the axis of Vzz holds 1.07 electrons, and the two across it 1.14 each on average; Sn2's valence shell holds 1.39 s and 2.99 p electrons, of which the p orbital along the axis of Vzz holds 1.15 electrons, and the two across it 0.92 each on average. These counts move charge from anions to cations, so they compare only between sites with like neighbours, and to about 0.03 electron. In our tests such counts followed large changes of a gradient, but not always those of about 10%. In a few test crystals an s electron was worth about +3.6 mm/s of shift, and a p electron −0.4."]}, "run_times": {"this_property": ["r²SCAN single point with electric field gradients, 2 runs (14 atoms): 15 s (240 k-points) and 21 s (450 k-points) on 16 vCPUs (AMD EPYC).", "r²SCAN single point (14 atoms, 240 k-points): 23 s on 16 vCPUs (AMD EPYC).", "Together these used 16 vCPU-minutes."]}}